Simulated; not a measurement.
{"formula": "ScRuCuZn", "space_group": "Pmmm", "property": "plasma frequency and Fermi velocity", "method": {"name": "r²SCAN", "program": "The DFT code and BoltzTraP2 26.3.1", "known_error": "In our tests on 28 metals, its plasma frequencies missed the measured ones by 13% in the median and were mostly too high, most of all in the magnets Fe and FeSn, at 1.7 and 2.6 times the measured."}, "notes": ["BoltzTraP2 interpolated the bands from 1440 irreducible k-points. The sums over the Fermi surface are at 300 K, without spin–orbit coupling. The plasma frequency is Drude's, unscreened. All electrons are taken to have one mean free path λ, which isn't calculated. Correlations that make electrons heavier are left out."], "structure": {"cell": {"a": 3.458, "b": 3.984, "c": 4.195}, "sites": [["Sc", "1a", 0, 0, 0], ["Ru", "1f", 0.5, 0.5, 0], ["Cu", "1d", 0.5, 0, 0.5], ["Zn", "1g", 0, 0.5, 0.5]], "relaxed_in": "r²SCAN", "starting_structure": "a calculated one from the Alexandria database"}, "values": {"plasma_frequency_eV": 3.53, "rms_fermi_velocity_1e5_m_per_s": 5.99, "resistivity_times_mean_free_path_1e-16_ohm_m2": 24.9, "lowest_plasma_frequency_eV": 3.07, "highest_plasma_frequency_eV": 4.0, "resistivity_times_mean_free_path_along_best_axis_1e-16_ohm_m2": 19.3, "resistivity_times_mean_free_path_along_worst_axis_1e-16_ohm_m2": 30.6}, "ground_state": {"method": "r²SCAN", "program": "dft", "energy_above_hull_meV_per_atom": 36, "magnetic_order": "none"}, "notes_on_the_results": {"notes": ["The plasma frequency is 4.00 eV along a, 3.47 along b and 3.07 along c, with a root mean square of 3.53. On their own k-mesh, these sums have 0.19 states per eV and atom at the Fermi level.", "The resistivity times λ is 19.3 × 10⁻¹⁶ Ω m² along a, 27.7 along b and 30.6 along c, with a harmonic mean of 24.9."]}, "run_times": {"this_property": ["r²SCAN single point with band energies, 4 runs (4 atoms, 784 k-points): from 13 s (bands at 220 k-points) to 20 s (bands at 320 k-points) on 4 vCPUs (AMD EPYC), summing to 61 s.", "r²SCAN single point with band energies (4 atoms, 784 k-points, bands at 1,440 k-points): 9 s on 16 vCPUs (AMD EPYC).", "BoltzTraP2, band interpolation and Boltzmann transport, 3 runs (4 atoms, 4 bands): from 5 s (220 irreducible k-points) to 12 s (1,440 irreducible k-points) on 4 vCPUs (AMD EPYC), summing to 24 s.", "Together these used 8.1 vCPU-minutes."]}}